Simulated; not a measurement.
{"formula": "KCuZrTe2S", "space_group": "Cmcm", "property": "relaxed structure and formation energy", "method": {"name": "r²SCAN+rVV10", "program": "dft"}, "notes": ["A learned potential took the relaxation's first steps, and DFT finished it. No distortion of lower symmetry was looked for, except any that an order of spins or orbitals brings, so the crystal may be unstable against one.", "The values with spin–orbit coupling rest on a further run, with no atom moved. All the others leave it out.", "The hull is built from a list of measured and predicted phases of these elements, in the same method. Most of those were relaxed by a learned potential and then loosely by DFT, which in a few left the potential's cell as it was.", "In our tests the cohesive energies of 22 transition metals missed by 0.4 eV per atom on average, and a compound carries its elements' errors in proportion.", "Our list of phases has no other structure of this formula, so none was compared.", "r²SCAN+rVV10 puts Cu's and Ag's filled d levels too high, so such a compound's gap is typically 0.6 to 1.1 eV too narrow, and can close."], "caution": "Some of these results are doubtful; see the notes after them.", "values": {"formation_energy_eV_per_atom": -1.112, "energy_above_hull_meV_per_atom": 18, "cohesive_energy_eV_per_atom": 4.3, "band_gap_eV": 0.0, "states_at_fermi_level_per_eV_per_atom": 0.03, "unenhanced_sommerfeld_coefficient_mJ_per_K2_per_mol_of_atoms": 0.07, "density_g_per_cm3": 5.19, "volume_Å3_per_atom": 25.64, "magnetic_order": "none", "formation_energy_with_spin_orbit_eV_per_atom": -1.107, "band_gap_with_spin_orbit_eV": 0.0, "states_at_fermi_level_with_spin_orbit_per_eV_per_atom": 0.03, "dimensions_of_bonding": 3, "is_polar": false, "nearest_neighbours_Å": {"Cu–S": 2.33, "Cu–Te": 2.58, "Zr–S": 2.66, "K–S": 3.29}, "neighbours": {"K": "2 S at 3.29 Å and 6 Te (2 at 3.36 and 4 at 3.55 Å)", "Cu": "2 S at 2.33 Å (118° apart), 2 Te at 2.58 Å and 4 Zr at 3.26 Å [CuS₂Te₂ tetrahedron, angles 102 to 118°]", "Zr": "2 S at 2.66 Å, 4 Te at 2.90 Å and 4 Cu at 3.26 Å [ZrS₂Te₄ octahedron, angles 87 to 93°]", "Te": "1 Cu at 2.58 Å, 2 Zr at 2.90 Å and 3 K (1 at 3.36 and 2 at 3.55 Å)", "S": "2 Cu at 2.33 Å (118° apart), 2 Zr at 2.66 Å and 2 K at 3.29 Å"}, "shortest_distances_of_other_pairs_Å": {"K–Cu": 3.82, "K–K": 3.98, "Cu–Cu": 3.98, "Zr–Zr": 3.98}, "lowest_mixture_of_other_formulas": [{"formula": "KCuZrTe3", "space_group": "P2_1/m", "share_of_atoms": 0.667, "formation_energy_eV_per_atom": -0.944, "structure_is_from": "Alexandria"}, {"formula": "KCuZrS3", "space_group": "Cmcm", "share_of_atoms": 0.333, "formation_energy_eV_per_atom": -1.502, "structure_is_from": "the Materials Project"}], "energy_above_that_mixture_meV_per_atom": 18}, "structure": {"cell": {"a": 3.984, "b": 15.178, "c": 10.177}, "sites": [["K", "4c", 0, 0.2765, 0.25], ["Cu", "4c", 0, 0.528, 0.25], ["Zr", "4a", 0, 0, 0], ["Te", "8f", 0, 0.3653, 0.5528], ["S", "4c", 0, 0.9487, 0.25]], "relaxed_in": "r²SCAN+rVV10", "before_relaxation": {"source": "a calculated one from the Open Quantum Materials Database", "space_group": "Cmcm", "cell": {"a": 3.974, "b": 15.654, "c": 10.242}, "sites": [["K", "4c", 0, 0.2766, 0.25], ["Cu", "4c", 0, 0.5298, 0.25], ["Zr", "4a", 0, 0, 0], ["Te", "8f", 0, 0.367, 0.5516], ["S", "4c", 0, 0.9511, 0.25]]}}, "notes_on_the_results": {"notes": ["The states at the Fermi level are averaged over about 0.1 eV. Its bands overlap so little that this average may be what gives it most of them, so they and the Sommerfeld coefficient are only rough.", "Through its 2 Te and 2 S, Cu shares edges with 4 Zr, and corners with 2 Cu (Cu–S–Cu 118°). Through its 4 Te and 2 S, Zr shares edges with 4 Cu and 2 Zr, and corners with 2 Zr (Zr–S–Zr 146°). That count leaves out K.", "The formation energy is relative to bcc K, fcc Cu, ω-Zr (lower in r²SCAN+rVV10 than its usual form), trigonal Te and orthorhombic S₈.", "No lower state came from starting with parallel spins.", "Any gap is under 0.05 eV, as the valence and conduction bands touch or nearly do.", "With spin–orbit coupling it has no gap, as the valence and conduction bands touch. Without it there is none, as they touch."], "on_the_method": {"known_error": "On compounds with a large volume per atom in our tests, it missed measured formation enthalpies by 0.06 eV per atom and volumes by 1.7% on average. Its competing phases and elements may have used any of our builds. Put on one zero, their energies agreed within 0.13 meV per atom in nine of ten, but about one magnetic run in fifty ended in another state."}}, "run_times": {"relaxation_and_ground_state": ["The learned potential PET-MAD, first guess at the structure, which DFT may not use (12 atoms): 17 s on 4 vCPUs (Intel Xeon).", "r²SCAN+rVV10 single point, 2 runs (12 atoms): 13 s (120 k-points, light settings) and 23 s (48 k-points, spin-polarised) on 4 vCPUs (Intel Xeon).", "r²SCAN+rVV10 single point, 3 runs (12 atoms): from 8 s to 13 s (both of those: 120 k-points, spin-polarised, light settings) on 16 vCPUs, summing to 32 s.", "r²SCAN+rVV10 relaxation (12 atoms, 120 k-points, 6 steps): 17 s on 16 vCPUs (Intel Xeon).", "r²SCAN+rVV10 single point with band energies, 3 runs (12 atoms, 144 k-points): from 10 s (bands at 24 k-points) to 32 s (bands at 444 k-points) on 16 vCPUs, summing to 66 s.", "r²SCAN+rVV10 single point with band energies (12 atoms, 144 k-points, bands at 8 k-points): 19 s on 4 vCPUs (Intel Xeon).", "r²SCAN+rVV10 single point with density of states (12 atoms, 81 k-points, 648-point k-mesh for the density of states): 31 s on 16 vCPUs (Intel Xeon).", "r²SCAN+rVV10+SOC single point with density of states (12 atoms, 81 k-points, 648-point k-mesh for the density of states): 6.8 min on 16 vCPUs (Intel Xeon).", "r²SCAN+rVV10+SOC single point with band energies (12 atoms, 81 k-points, bands at 12 k-points): 27 s on 16 vCPUs (Intel Xeon).", "Together these used 2.7 vCPU-hours."]}}